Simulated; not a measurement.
{"formula": "Ba8RhPd2", "space_group": "C2/m", "property": "plasma frequency and Fermi velocity", "method": {"name": "r²SCAN+rVV10", "program": "The DFT code and BoltzTraP2 26.3.1", "known_error": "In our tests on 28 metals, its plasma frequencies missed the measured ones by 13% in the median and were mostly too high, most of all in the magnets Fe and FeSn, at 1.7 and 2.6 times the measured."}, "notes": ["BoltzTraP2 interpolated the bands from 1231 irreducible k-points. The sums over the Fermi surface are at 300 K, without spin–orbit coupling. The plasma frequency is Drude's, unscreened. All electrons are taken to have one mean free path λ, which isn't calculated. Correlations that make electrons heavier are left out.", "These are the figures of the magnetic order that is given, and can change much with that order."], "values": {"plasma_frequency_eV": 1.28, "rms_fermi_velocity_1e5_m_per_s": 2.32, "resistivity_times_mean_free_path_1e-16_ohm_m2": 75.1, "lowest_plasma_frequency_eV": 1.03, "highest_plasma_frequency_eV": 1.54, "resistivity_times_mean_free_path_along_best_axis_1e-16_ohm_m2": 55.0, "resistivity_times_mean_free_path_along_worst_axis_1e-16_ohm_m2": 106}, "structure": {"cell": {"a": 14.931, "b": 8.286, "c": 8.395, "beta": 89.41}, "sites": [["Ba", "4i", 0.195, 0, 0.1145], ["Ba", "4i", 0.2824, 0, 0.5935], ["Ba", "8j", 0.0333, 0.2428, 0.7471], ["Rh", "2a", 0, 0, 0], ["Pd", "4i", 0.0927, 0, 0.4563]], "relaxed_in": "r²SCAN+rVV10", "starting_structure": "a calculated one from the Alexandria database"}, "ground_state": {"method": "r²SCAN+rVV10", "program": "dft", "energy_above_hull_meV_per_atom": null, "magnetic_order": "antiferromagnetic"}, "notes_on_the_results": {"notes": ["The plasma frequency is 1.54 eV along b, 1.23 at 16° from the normal to the bc plane and 1.03 at 16° from c, with a root mean square of 1.28. On their own k-mesh, these sums have 0.55 states per eV and atom at the Fermi level.", "The resistivity times λ is 55.0 × 10⁻¹⁶ Ω m² along b, 80.9 at 10° from the normal to the bc plane and 106 at 10° from c, with a harmonic mean of 75.1.", "The remaining notes are on the crystal's structure and ground state.", "The spin density's absolute value adds up to 3.54 μB per formula unit, and the moments within atomic spheres, without their signs, to 0.24. Before it's relaxed, this state lies 11.2 meV per atom below the one without spin. DFT often gives a metal weak moments that the real one lacks, so this one's may not be real.", "The energy above the hull has no value, since the competing phases weren't searched for spins that no one atom holds, which could lower them too. The crystal's state without spin lies at least 64 meV per atom above the hull, by our list of measured and predicted phases in the same method, and perhaps much more.", "In a separate calculation of its elastic constants, without spin, a strained cell relaxed to 24 meV per atom below this state, so the crystal would distort."]}, "run_times": {"this_property": ["r²SCAN+rVV10 single point with band energies, 13 runs (22 atoms, 108 k-points, spin-polarised): from 5.3 min (bands at 308 k-points) to 13 min (bands at 320 k-points) on 16 vCPUs (Intel Xeon), summing to 1.8 h.", "BoltzTraP2, band interpolation and Boltzmann transport, 4 runs (22 atoms, 22 bands): from 3 s (28 irreducible k-points) to 6 s (457 irreducible k-points) on 4 vCPUs, summing to 18 s.", "BoltzTraP2, band interpolation and Boltzmann transport (22 atoms, 22 bands, 1,231 irreducible k-points): 8 s on 16 vCPUs (Intel Xeon).", "Together these used 29 vCPU-hours."]}}